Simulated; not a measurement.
{"formula": "Sb2TeSe2", "space_group": "R3m", "property": "point defect", "of": {"defect": "Te on Se's site", "site": ["Se", "3a", 0, 0, 0.8258]}, "method": {"name": "r²SCAN+rVV10 supercell at one k-point, searched from several starting structures in PBEsol, corrected for its size, and set against HSE06's band edges", "program": "VASP 6.6.1, with our DFT code for the band edges and the permittivity, and pydefect 0.10.1 for the correction", "known_error": "This sort of defect wasn't checked systematically, but donors' levels deeper than 0.1 eV were 0.4 eV from measured ones on average, and anion vacancies' 0.6 eV; formation energies were 0.5 eV off for Schottky and Frenkel pairs, nearly all in halides, and a like calculation of neutral oxygen vacancies was 0.8 eV off."}, "notes": ["Charges from +2 to −2 were calculated, in a supercell of 50 atoms whose images lie 10.9 Å apart. There, at one mean-value k-point, away from Γ, VASP relaxed 14 defect structures with PBEsol, and then, with r²SCAN+rVV10, the best at each charge that the defect held. A relaxation stops, often at its first step in the second functional, once it is predicted to gain under 4 meV more in the first or 8 meV in the second, and that gain is counted. One that runs out of steps may have up to 50 meV left. The size correction (after Kumagai and Oba) uses a static permittivity of 21 to 189 by axis. Of two sites it is on the one that is lowest at a charge of 0, by 0.25 eV in PBEsol. Its other charges were started only there, and on another site its levels may differ.", "An electron that might trap itself beside it wasn't sought. Only the nearest neighbours are listed, so longer bonds may be left out.", "The remaining notes are on the crystal's structure and ground state.", "The ground state's two gaps alone don't show whether spin–orbit coupling has inverted the bands.", "Without spin–orbit coupling, a narrow gap in r²SCAN+rVV10 of a compound of Sb, Te, Hg or Tl can be too wide as well as too narrow.", "With spin–orbit coupling a gap in r²SCAN+rVV10 is usually too narrow, unless the bands are inverted, so it needn't be nearer the real one than the gap without."], "caution": "The crystal's structure or ground state is in some doubt; see the notes after the results.", "structure": {"cell": {"a": 4.116, "c": 29.679}, "sites": [["Sb", "3a", 0, 0, 0], ["Sb", "3a", 0, 0, 0.2097], ["Te", "3a", 0, 0, 0.3928], ["Se", "3a", 0, 0, 0.6041], ["Se", "3a", 0, 0, 0.8258]], "relaxed_in": "r²SCAN+rVV10", "starting_structure": "a calculated one from the Materials Project"}, "values": {"host_band_gap_eV": 0.64, "stable_charges": [0], "transition_levels": [], "formation_energy_with_fermi_level_at_valence_band_top_eV": {"0": -0.04}, "formation_energy_with_fermi_level_in_mid_gap_eV": -0.04, "growth_for_these_energies": {"favours_the_defect": "most", "chemical_potentials_from_elements_at_0_K_eV": {"Te": 0.0, "Se": -0.24}, "in_equilibrium_with": ["the phases into which the crystal would decompose, in its place", "solid Sb₂Te₂Se from the Materials Project"]}}, "ground_state": {"method": "r²SCAN+rVV10", "program": "our DFT code", "energy_above_hull_meV_per_atom": 9, "magnetic_order": "none"}, "notes_on_the_results": {"notes": ["Aligned by the mean electrostatic potential, HSE06's valence-band top lies 0.07 eV below r²SCAN+rVV10's, and its conduction-band bottom 0.03 eV above r²SCAN+rVV10's, whose gap is 0.54 eV with the supercell's settings. These values leave out spin–orbit coupling, which narrows the ground state's gap by 0.33 eV. Unless it is said below, a deep level stays put while those edges move, so its depth changes by that edge's shift.", "The defect is neutral at every Fermi level, with no level in the gap.", "At a charge of 0, it has 3 Sb at 2.97 to 3.01 Å and 2 Te at 3.56 to 3.62 Å, where Se had 3 Sb at 2.81 Å and 1 Te at 3.79 Å, and lies 0.3 Å off the site.", "These energies put the crystal 9 meV per atom above its competing phases of other formulas, which is within the functional's error, so it is taken as level with them, which narrows the chemical potentials' range or fixes them.", "When neutral it costs about nothing, so it mixes freely with the host.", "The remaining notes are on the crystal's structure and ground state.", "Learned potentials relaxed some other structures of this formula and put them higher, and DFT didn't calculate them, so one may still be lower."]}, "run_times": {"this_property": ["Our DFT code, r²SCAN single point, 2 runs (5 atoms): 7 s (100 k-points) and 10 s (338 k-points) on 4 vCPUs (AMD EPYC).", "Our DFT code, r²SCAN single point with band energies, 4 runs (5 atoms): from 7 s (144 k-points, bands at 4 k-points) to 17 s (200 k-points, bands at 104 k-points) on 4 vCPUs (AMD EPYC), summing to 45 s.", "Our DFT code, HSE06 single point with band energies (5 atoms, 121 k-points, bands at 8 k-points): 1.9 min on 16 vCPUs (AMD EPYC).", "Our DFT code, r²SCAN DFPT Γ-point phonons, permittivity and Born charges with their ground state (5 atoms, 338 k-points, 3,267-point k-mesh for the density and further k-points of its own for the field's response): 74 s on 16 vCPUs (AMD EPYC).", "pydefect, finite-size charge corrections, 12 runs: 2 to 5 s each on 4 vCPUs, summing to 39 s.", "Its runs, timed or not, include those on the perfect crystal, and any on an element, but not those behind its hull of competing phases."]}}